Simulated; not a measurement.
{"formula": "Y2CuZn2", "space_group": "C2/m", "property": "surface energy and work function", "of": {"face": "(0 1 0)", "termination": "Y2CuZn2, with Y2CuZn2 at 2.21 Å beneath it as cut"}, "method": {"name": "r²SCAN on a slab", "program": "dft", "known_error": "In our r²SCAN tests, work functions were 0.2 eV too low on average and up to 0.7 (37 faces of 16 crystals), and five elements' mean surface energies within 21% of measurement; compounds' are untested."}, "notes": ["The surface stress is rough: in our test on one face of a metal, it went from 0.8 to 1.9 N/m with the mesh and the thickness.", "The cut breaks 21.5 Y–Zn (3.00 to 3.20 Å), 8.6 Y–Cu (2.99 to 3.26 Å), 6.5 Y–Y (3.68 Å) and 4.3 Cu–Zn (2.50 Å) bonds per nm², for the two new faces together.", "The slab is bare and stoichiometric. A learned potential (PET-OMat) chose its cut and starting positions, from which r²SCAN relaxed it. A reconstruction may have been missed, and no other thickness was tried."], "values": {"surface_energy_J_per_m2": 1.34, "work_function_eV": 3.68, "tensile_surface_stress_averaged_over_directions_N_per_m": 0.6, "outer_atoms_move_out_from_slab_middle_A": {"Y": -0.13, "Cu": -0.12, "Zn": -0.02}}, "structure": {"cell": {"a": 9.867, "b": 4.417, "c": 10.554, "beta": 116.75}, "sites": [["Y", "4i", 0.0163, 0, 0.336], ["Y", "4i", 0.2, 0, 0.112], ["Cu", "4i", 0.2733, 0, 0.651], ["Zn", "4i", 0.3547, 0, 0.4364], ["Zn", "4i", 0.4963, 0, 0.1166]], "relaxed_in": "r²SCAN", "starting_structure": "a calculated one from the Alexandria database", "slab": {"atoms": 50, "thickness_A": 11.0, "surface_cell": {"a": 9.87, "b": 10.55, "gamma": 116.8}}}, "ground_state": {"method": "r²SCAN", "program": "dft", "energy_above_hull_meV_per_atom": 28, "magnetic_order": "none"}, "run_times": {"this_property": ["The learned potential PET-OMat, first guess at the structure, which DFT may not use (10 atoms): 8 s on 4 vCPUs (AMD EPYC).", "The learned potential PET-OMat, screening and relaxations of candidate slabs, 3 runs (at most 112 atoms): from 33 s (1 face) to 4.0 min (14 faces) on 16 vCPUs (AMD EPYC), summing to 5.1 min.", "r²SCAN relaxation in a fixed cell, 3 runs (cell with vacuum, 5 steps): from 36 s (50 atoms, 16 k-points) to 38 s (20 atoms, 81 k-points) on 16 vCPUs, summing to 1.9 min.", "r²SCAN single point, 6 runs: from 13 s (10 atoms, 1,080 k-points) to 53 s (50 atoms, 36 k-points, cell with vacuum) on 16 vCPUs, summing to 3.6 min.", "Together these used 2.8 vCPU-hours.", "These runs were for 3 cuts of its faces together."]}}